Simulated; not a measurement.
{"formula": "Pb2In2Si2O9", "space_group": "Pna2_1", "property": "effective masses", "method": {"name": "r²SCAN without spin–orbit coupling or phonons, as the bare bands' conductivity masses, averaged over each edge's carriers at 300 K", "program": "The DFT code and BoltzTraP2 26.3.1"}, "notes": ["A carrier's mass is the harmonic mean over directions.", "The distance to the next band is the least at one k-point, among the states within 0.1 eV of the edge.", "Spin–orbit coupling on its heavy atoms can change the masses markedly.", "The remaining notes are on the crystal's structure and ground state.", "The gap in r²SCAN is typically 20 to 30% too narrow, by our tests.", "With spin–orbit coupling a gap in r²SCAN is usually too narrow, so it needn't be nearer the real one than the gap without."], "caution": "Some of these results are doubtful; see the notes after them.", "values": {"electron_mass_mₑ": 0.88, "electron_masses_by_direction_mₑ": {"along a": 0.62, "along b": 0.97, "along c": 1.3}, "electron_density_of_states_mass_mₑ": 0.9, "effective_density_of_conduction_states_at_300_K_per_cm3": 2.2e+19, "conduction_bottom_at": "Γ", "distance_to_the_next_conduction_band_eV": 0.02, "hole_mass_mₑ": 8.2, "hole_masses_by_direction_mₑ": {"along c": 3.5, "along a": 18, "along b": 34}, "hole_density_of_states_mass_mₑ": 9.6, "effective_density_of_valence_states_at_300_K_per_cm3": 7.5e+20, "valence_top_at": "Γ", "distance_to_the_next_valence_band_eV": 0.0}, "structure": {"cell": {"a": 10.55, "b": 11.437, "c": 7.131}, "sites": [["Pb", "4a", 0.047, 0.0653, 0], ["Pb", "4a", 0.049, 0.5494, 0.5045], ["In", "4a", 0.0007, 0.7511, 0.9361], ["In", "4a", 0.2494, 0.089, 0.4531], ["Si", "4a", 0.2447, 0.3295, 0.1425], ["Si", "4a", 0.2486, 0.3399, 0.7157], ["O", "4a", 0.0668, 0.0955, 0.5606], ["O", "4a", 0.0681, 0.5889, 0.8374], ["O", "4a", 0.1067, 0.8431, 0.7051], ["O", "4a", 0.1092, 0.3647, 0.6243], ["O", "4a", 0.1733, 0.7438, 0.0959], ["O", "4a", 0.1691, 0.2296, 0.261], ["O", "4a", 0.1725, 0.456, 0.1436], ["O", "4a", 0.1769, 0.9646, 0.2386], ["O", "4a", 0.2355, 0.2818, 0.9251]], "relaxed_in": "r²SCAN", "starting_structure": "a measured one from the Crystallography Open Database"}, "ground_state": {"method": "r²SCAN", "program": "dft", "energy_above_hull_meV_per_atom": 0, "magnetic_order": "none"}, "notes_on_the_results": {"notes": ["The remaining notes are on the crystal's structure and ground state.", "The ground state's band edges weren't searched for again with spin–orbit coupling, so its gap with that may be too wide."], "on_the_method": {"known_error": "We have no test on bands as narrow as its holes', whose masses depend strongly on the functional, and whose real carriers often hop as small polarons."}}, "run_times": {"this_property": ["r²SCAN single point with band energies, 6 runs (60 atoms, 12 k-points): from 28 s (bands at 18 k-points) to 6.4 min (bands at 320 k-points) on 16 vCPUs (AMD EPYC), summing to 18 min.", "BoltzTraP2, band interpolation and Boltzmann transport (60 atoms, 12 bands, 363 irreducible k-points): 7 s on 4 vCPUs (AMD EPYC).", "Together these used 4.8 vCPU-hours."]}}